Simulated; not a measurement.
{"formula": "CrPd6Ga", "space_group": "P4/mmm", "property": "orbital make-up of the electronic states", "method": {"name": "r²SCAN, with Löwdin's projections of the states", "program": "our DFT code", "known_error": "In our tests on 61 crystals, our DFT code and VASP agreed within 0.05 eV on a centre and 1 point on a share nine times in ten, but another choice of orbitals often changes a share by 10 to 60% of itself, and typically moves a centre by 0.1 eV, or by 0.3 for an early metal's d and 0.7 for a metal's p."}, "notes": ["Our DFT code projects the states on free atoms' orbitals, made orthogonal by Löwdin's method, and our own script averages over energy, so counts and shares are approximate.", "A shell's centre is the mean energy of the middle 80% of its filled states, over all its element's atoms, and its marks are the means around their 10% and 90% points. Its count includes its share of the bonds, so a formally empty shell has one too.", "Energies are from the Fermi level, and states are counted down to −12 eV, or −17 for Cr 3d, Ga 4s and Ga 4p. A shell may have gaps between its marks, so its centre is a mean and needn't be a level. Weight in a distant band can pull a mark far out, and the centre too.", "Densities of states are of both spins, and are converged to about 5%, except beside narrow peaks and in dips. Those at the Fermi level are averaged over about 0.1 eV, so beside a steep edge they take in its tail.", "The rest of the states lies in shells that aren't named, such as most elements' outer s, or in no orbital, as between the atoms. Most metals' empty p shells aren't projected on, so their neighbours' counts and shares take in part of that weight.", "The remaining notes are on the crystal's structure and ground state.", "r²SCAN puts the magnetic metals Cr, Fe and Co too low in energy beside many of their compounds, so one that has been made can seem unstable, most of all where that element is among its competing phases.", "r²SCAN can give a metal moments that are too large, or that the real one lacks, and can choose the wrong order."], "values": {"filled_shells": {"Cr 3d": {"electrons_per_atom": 4.8, "centre_eV": -1.87, "lower_mark_eV": -4.3, "upper_mark_eV": -0.3}, "Pd 4d": {"electrons_per_atom": 9.3, "centre_eV": -2.81, "lower_mark_eV": -4.7, "upper_mark_eV": -0.8}, "Ga 4s": {"electrons_per_atom": 1.2, "centre_eV": -6.5, "lower_mark_eV": -8.5, "upper_mark_eV": -0.8}, "Ga 4p": {"electrons_per_atom": 2.0, "centre_eV": -3.97, "lower_mark_eV": -5.8, "upper_mark_eV": -1.3}}, "states_at_the_fermi_level_per_eV_per_atom": 0.96, "mean_states_per_eV_per_atom_in_ranges_from_the_fermi_level": {"−1.5 to 0 eV": 1.27, "−0.3 to 0 eV": 1.13, "0 to 0.3 eV": 0.65, "0 to 1.5 eV": 0.36}, "shares_at_the_fermi_level_percent": {"Pd 4d": 68, "Cr 3d": 21, "Ga 4p": 3, "Ga 4s": 2, "the rest": 7}, "states_at_the_fermi_level_per_eV_per_atom_of_its_element": {"Cr 3d": 1.6, "Pd 4d": 0.87, "Ga 4s": 0.13, "Ga 4p": 0.21}}, "structure": {"cell": {"a": 3.894, "c": 7.736}, "sites": [["Cr", "1a", 0, 0, 0], ["Pd", "1c", 0.5, 0.5, 0], ["Pd", "1d", 0.5, 0.5, 0.5], ["Pd", "4i", 0, 0.5, 0.2513], ["Ga", "1b", 0, 0, 0.5]], "relaxed_in": "r²SCAN", "starting_structure": "a calculated one from the Alexandria database"}, "ground_state": {"method": "r²SCAN", "program": "our DFT code", "energy_above_hull_meV_per_atom": 29, "magnetic_order": "antiferromagnetic"}, "notes_on_the_results": {"notes": ["Within 1.5 eV of the Fermi level the density of states, per eV and atom and averaged over about 0.1 eV, is highest (1.92) at the lower end of that range. Within 1.5 eV of the Fermi level it is lowest (0.18) at +1.40 eV."]}, "run_times": {"this_property": ["Our DFT code, r²SCAN single point with density of states (16 atoms, 245 k-points, 1,296-point k-mesh for the density of states, spin-polarised): 69 s on 16 vCPUs (AMD EPYC)."]}}